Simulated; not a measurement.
{"formula": "Sr8MgGa2", "space_group": "C2/m", "property": "electric field gradients and quadrupole couplings", "method": {"name": "r²SCAN", "program": "dft", "known_error": "These runs use the DFT code's usual PAW data, as the ground state did."}, "notes": ["The gradients are for atoms at rest. Vzz is the tensor's principal value of largest size. A coupling is the size of eQVzz/h, for the isotope's tabulated quadrupole moment Q (Stone, IAEA, INDC(NDS)-0833, 2021). A site's number counts its element's sites in the structure's order.", "The gradients are those of the magnetic state, whose order, uneven filling of the orbitals or slight distortion can give a site a gradient or an asymmetry that the structure's symmetry forbids. Where it makes a site's atoms differ, the largest is given. An NQR line leaves out the hyperfine field of that order, which would split it."], "caution": "Some of these results are doubtful; see the notes after them.", "structure": {"cell": {"a": 10.231, "b": 15.111, "c": 6.267, "beta": 103.73}, "sites": [["Sr", "4g", 0, 0.2456, 0], ["Sr", "4i", 0.3777, 0, 0.2071], ["Sr", "8j", 0.194, 0.1338, 0.5869], ["Mg", "2a", 0, 0, 0], ["Ga", "4h", 0, 0.3181, 0.5]], "relaxed_in": "r²SCAN", "starting_structure": "a calculated one from the Alexandria database"}, "values": {"sites": {"Sr1": {"Vzz_1e21_V_per_m2": -5.48, "asymmetry": 0.84, "isotope": "87Sr", "quadrupole_coupling_size_MHz": 40.4, "highest_NQR_line_MHz": 6.33}, "Sr2": {"Vzz_1e21_V_per_m2": 7.34, "asymmetry": 0.2, "isotope": "87Sr", "quadrupole_coupling_size_MHz": 54.1, "highest_NQR_line_MHz": 8.99}, "Sr3": {"Vzz_1e21_V_per_m2": 4.18, "asymmetry": 0.88, "isotope": "87Sr", "quadrupole_coupling_size_MHz": 30.8, "highest_NQR_line_MHz": 4.79}, "Mg": {"Vzz_1e21_V_per_m2": -0.46, "asymmetry": 0.56, "isotope": "25Mg", "quadrupole_coupling_size_MHz": 2.21, "highest_NQR_line_MHz": 0.628}, "Ga": {"Vzz_1e21_V_per_m2": 5.39, "asymmetry": 0.46, "Vzz_axis": "at 43° to its shortest bond (to Sr)", "isotope": "69Ga", "quadrupole_coupling_size_MHz": 22.3, "highest_NQR_line_MHz": 11.5}}}, "ground_state": {"method": "r²SCAN", "program": "dft", "energy_above_hull_meV_per_atom": null, "magnetic_order": "ferrimagnetic"}, "notes_on_the_results": {"notes": ["At Sr1, Sr2, Sr3 and Mg, a coarser mesh of k-points may change the gradient by up to a quarter, or by 0.04 × 10²¹ V/m² where it is small.", "Where the asymmetry is near 1, Vzz's sign and axis say little.", "The remaining notes are on the crystal's structure and ground state.", "DFT often gives a metal weak moments that the real one lacks, so this one's may not be real.", "We don't give the energy above the hull, which is in doubt."]}, "run_times": {"this_property": ["r²SCAN single point with electric field gradients (11 atoms, 441 k-points, spin-polarised): 3.4 min on 16 vCPUs (Intel Xeon).", "r²SCAN single point with electric field gradients on a coarser k-mesh as a check (11 atoms, 200 k-points, spin-polarised): 70 s on 16 vCPUs (Intel Xeon).", "Together these used 74 vCPU-minutes."]}}